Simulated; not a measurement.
{"formula": "Ni3OF5", "space_group": "P1", "property": "orbital make-up of the electronic states", "method": {"name": "r²SCAN+U (U = 2.4 eV on Ni), with Löwdin's projections of the states", "program": "our DFT code", "known_error": "In our tests on eleven compounds of Cr to Ni, VASP's U, which acts on other orbitals than our DFT code's, gave the d states 1 to 9 points more of the valence edge, in one made the lowest empty state another band's, and moved the d states' centre up by up to 0.4 eV and the anion's p down by up to 0.6 in the five where those were compared, while another choice of orbitals often changes a share by 10 to 60% of itself."}, "notes": ["Our DFT code projects the states on free atoms' orbitals, made orthogonal by Löwdin's method, and our own script averages over energy, so counts and shares are approximate.", "A shell's centre is the mean energy of the middle 80% of its filled states, over all its element's atoms, and its marks are the means around their 10% and 90% points. Its count includes its share of the bonds, so a formally empty shell has one too.", "What a shell has below the lowest energy that is counted, as in the 2s bands of N, O and F, is left out, so its count can be short.", "Energies are from the valence-band top, and states are counted down to −12 eV. A shell may have gaps between its marks, so its centre is a mean and needn't be a level. Weight in a distant band can pull a mark far out, and the centre too.", "The U lowers the filled states of the shell that it acts on and raises the empty ones, so these figures depend on its size.", "The shares of the highest filled and the lowest empty state are means over any states that are degenerate with them. Those within 0.3 eV can differ, since a flatter band nearby can outweigh that state.", "The rest of the states lies in shells that aren't named, such as most elements' outer s, or in no orbital, as between the atoms. Most metals' empty p shells aren't projected on, so their neighbours' counts and shares take in part of that weight.", "The remaining notes are on the crystal's structure and ground state.", "In our tests on five chlorides and bromides, the gap in r²SCAN with a U was up to 1.5 eV too narrow. We have tested no fluoride, whose gap may be several eV too narrow.", "r²SCAN+U can choose the wrong magnetic order, or give one to a crystal that really has none."], "structure": {"cell": {"a": 5.559, "b": 5.573, "c": 7.249, "alpha": 72.25, "beta": 72.35, "gamma": 72.38}, "sites": [["Ni", "1a", 0, 0, 0], ["Ni", "1a", 0.0077, 0.9973, 0.5068], ["Ni", "1a", 0.322, 0.3189, 0.6711], ["Ni", "1a", 0.3311, 0.3239, 0.1809], ["Ni", "1a", 0.6679, 0.6579, 0.3393], ["Ni", "1a", 0.6783, 0.641, 0.8384], ["O", "1a", 0.2319, 0.2227, 0.4699], ["O", "1a", 0.9715, 0.3483, 0.8366], ["F", "1a", 0.03, 0.6316, 0.1692], ["F", "1a", 0.0984, 0.0926, 0.2069], ["F", "1a", 0.3039, 0.687, 0.5066], ["F", "1a", 0.3725, 0.9487, 0.8391], ["F", "1a", 0.4303, 0.4182, 0.877], ["F", "1a", 0.5683, 0.5534, 0.138], ["F", "1a", 0.6351, 0.0204, 0.1717], ["F", "1a", 0.6954, 0.2948, 0.5115], ["F", "1a", 0.7719, 0.7624, 0.5389], ["F", "1a", 0.9013, 0.8834, 0.8048]], "relaxed_in": "r²SCAN+U (U = 2.4 eV on Ni)", "starting_structure": "a calculated one from the Alexandria database"}, "values": {"filled_shells": {"Ni 3d": {"electrons_per_atom": 8.1, "centre_eV": -2.39, "lower_mark_eV": -5.5, "upper_mark_eV": -0.8}, "O 2p": {"electrons_per_atom": 4.8, "centre_eV": -3.0, "lower_mark_eV": -5.7, "upper_mark_eV": -0.6}, "F 2p": {"electrons_per_atom": 5.7, "centre_eV": -3.76, "lower_mark_eV": -5.8, "upper_mark_eV": -1.5}}, "shares_within_0.3_eV_of_the_valence_band_top_percent": {"Ni 3d": 40, "O 2p": 37, "F 2p": 22, "the rest": 2}, "shares_within_0.3_eV_of_the_conduction_band_bottom_percent": {"O 2p": 74, "Ni 3d": 22, "F 2p": 2, "the rest": 2}, "shares_of_the_highest_filled_state_percent": {"Ni 3d": 38, "O 2p": 35, "F 2p": 25, "the rest": 2}, "shares_of_the_lowest_empty_state_percent": {"O 2p": 69, "Ni 3d": 26, "F 2p": 2, "the rest": 3}}, "ground_state": {"method": "r²SCAN+U", "program": "our DFT code", "energy_above_hull_meV_per_atom": 68, "magnetic_order": "antiferromagnetic"}, "run_times": {"this_property": ["Our DFT code, r²SCAN+U single point with density of states (36 atoms, 60 k-points, 630-point k-mesh for the density of states, spin-polarised): 8.9 min on 16 vCPUs (AMD EPYC)."]}}